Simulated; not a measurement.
{"formula": "Sc2SeS", "space_group": "R-3m", "property": "relaxed structure and formation energy", "method": {"name": "r²SCAN", "program": "dft", "known_error": "On compounds other than oxides and halides in our tests, it missed measured formation enthalpies by 0.06 eV per atom and volumes by 1.6% on average. Its competing phases and elements may have used one too. Put on one zero, their energies agreed within 0.13 meV per atom in nine of ten, but about one magnetic run in fifty ended in another state."}, "notes": ["A learned potential took the relaxation's first steps, and DFT finished it. No distortion of lower symmetry was looked for, except any that an order of spins or orbitals brings, so the crystal may be unstable against one.", "The hull is built from a list of measured and predicted phases of these elements, in the same method. Most of those were relaxed by a learned potential and then loosely by DFT, which in a few left the potential's cell as it was.", "In our tests the cohesive energies of 22 transition metals missed by 0.4 eV per atom on average, and a compound carries its elements' errors in proportion.", "The states at the Fermi level are averaged over about 0.1 eV.", "The formation energy is relative to hcp Sc (ferromagnetic in r²SCAN, unlike the real metal; the moments lower that metal by about 40 meV per Sc atom), trigonal Se and orthorhombic S₈."], "caution": "Some of these results are doubtful; see the notes after them.", "structure": {"cell": {"a": 3.764, "c": 18.597}, "sites": [["Sc", "6c", 0, 0, 0.2398], ["Se", "3a", 0, 0, 0], ["S", "3b", 0, 0, 0.5]], "relaxed_in": "r²SCAN", "before_relaxation": {"source": "a calculated one from the Alexandria database", "space_group": "R-3m", "cell": {"a": 3.774, "c": 18.636}, "sites": [["Sc", "6c", 0, 0, 0.2397], ["Se", "3a", 0, 0, 0], ["S", "3b", 0, 0, 0.5]]}}, "values": {"formation_energy_eV_per_atom": -1.977, "energy_above_hull_meV_per_atom": 41, "cohesive_energy_eV_per_atom": 5.36, "band_gap_eV": 0.0, "states_at_fermi_level_per_eV_per_atom": 0.48, "unenhanced_sommerfeld_coefficient_mJ_per_K2_per_mol_of_atoms": 1.13, "density_g_per_cm3": 4.39, "volume_Å3_per_atom": 19.01, "magnetic_order": "none", "dimensions_of_bonding": 3, "is_polar": false, "nearest_neighbours_Å": {"Sc–S": 2.56, "Sc–Se": 2.78}, "neighbours": {"Sc": "3 S at 2.56 Å, 3 Se at 2.78 Å and 3 Sc at 3.48 Å [ScS₃Se₃ octahedron, angles 85 to 94°]", "Se": "6 Sc at 2.78 Å", "S": "6 Sc at 2.56 Å"}, "lowest_mixture_of_other_formulas": [{"formula": "Sc4SeS3", "space_group": "P6_3/mmc", "share_of_atoms": 0.667, "formation_energy_eV_per_atom": -2.059, "structure_is_by_analogy": true}, {"formula": "ScSe", "space_group": "P6_3/mmc", "share_of_atoms": 0.333, "formation_energy_eV_per_atom": -1.836, "structure_is_by_analogy": true}], "energy_above_that_mixture_meV_per_atom": 8}, "notes_on_the_results": {"notes": ["Through its 3 Se and 3 S, Sc shares edges with 12 Sc, and corners with 6 Sc (Sc–S/Se–Sc 180°).", "The crystal lies 41 meV per atom above another structure of this formula, one built by analogy with a form of Sc₂CSe, in space group P6_3/mmc. That structure has a formation energy of −2.017 eV per atom and 18.9 Å³ per atom, and is listed with 8 atoms in its primitive cell. On its own mesh of k-points, that structure's gap is zero in r²SCAN.", "The ScSe in the mixture lies 33 meV per atom below a measured form, which is in space group Fm-3m (COD 1537916).", "No lower state came from starting with parallel or opposed spins."]}, "run_times": {"relaxation_and_ground_state": ["The learned potential PET-MAD, first guess at the structure, which DFT may not use (4 atoms): 11 s on 4 vCPUs (Intel Xeon).", "r²SCAN single point, 9 runs: from 6 s (4 atoms, 108 k-points, spin-polarised) to 10 s (8 atoms, 256 k-points, spin-polarised, light settings) on 4 vCPUs (AMD EPYC), summing to 70 s.", "r²SCAN single point, 2 runs (8 atoms, 250 k-points, spin-polarised, light settings): 6 to 8 s each on 16 vCPUs (AMD EPYC).", "r²SCAN relaxation (4 atoms, 500 k-points, 5 steps): 10 s on 4 vCPUs (AMD EPYC).", "r²SCAN relaxation (4 atoms, 2,916 k-points, 6 steps): 13 s on 16 vCPUs (AMD EPYC).", "r²SCAN single point with band energies (4 atoms, 784 k-points, bands at 300 k-points): 11 s on 4 vCPUs (AMD EPYC).", "Together these used 14 vCPU-minutes."]}}